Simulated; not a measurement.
{"formula": "K2ReH9", "space_group": "P-62m", "property": "each d shell's own U and V, and the gap and moments with them", "method": {"name": "linear response for U and V in r²SCAN, starting from the crystal as relaxed in r²SCAN", "program": "dft", "settings": {"element": "Re"}, "run_in": "r²SCAN+U", "as_run": ["The DFT code calculated U by linear response in r²SCAN, without spin and with no atom moved, and repeated that until U was self-consistent."], "by_quantity": ["band gap: r²SCAN with its own U and V; with U alone"], "in_general": "U, the repulsion within a d shell, and V, that with the ligands' p shells, come from their occupations' response to shifted levels, self-consistently in r²SCAN, on the ground state's structure and magnetic order. A U belongs to its functional and orbitals, here the 2+ ions'. Gaps missed measured ones by 0.4 eV on average in chlorides, bromides and chalcogenides, and 1 in oxides. MnF₂'s is over 3 eV too narrow. The DFT code calculates the states, their responses and each U and V. Our own scripts take means, gaps and orbitals' shares from its outputs, and the middle of any V that it gives only as a range.", "caveats": ["A U is meant for localised electrons, and where the d bands are wide, as in most alloys, it may make a gap or a moment worse. Our tests against measured gaps had only oxides, chalcogenides and halides.", "U and V are calculated, but the orbitals on which they act were chosen here partly for giving gaps nearer to some measured ones, perhaps including this crystal's."]}, "notes": ["A U is meant for localised electrons, and where the d bands are wide, as in most alloys, it may make a gap or a moment worse. Our tests against measured gaps had only oxides, chalcogenides and halides."], "values": {"mean_U_by_linear_response_in_r²SCAN_in_eV": 3.19, "mean_V_to_the_ligands_by_linear_response_in_r²SCAN_in_eV": null, "band_gap_by_r²SCAN+U+V_in_eV": "5.6 (with U alone)", "band_gap_by_r²SCAN+U_with_its_own_U_and_no_V_in_eV": 5.6, "largest_moment_of_an_atom_by_r²SCAN+U+V_in_μB": "0 (with U alone)"}, "structure": {"cell": {"a": 9.508, "c": 5.516}, "sites": [["K", "3f", 0.408, 0, 0], ["K", "3g", 0.7372, 0, 0.5], ["Re", "1a", 0, 0, 0], ["Re", "2d", "1/3", "2/3", 0.5], ["H", "3f", 0.8241, 0, 0], ["H", "6i", 0.1271, 0, 0.2155], ["H", "6k", 0.1435, 0.51, 0.5], ["H", "12l", 0.2228, 0.6909, 0.2786]], "relaxed_in": "r²SCAN", "starting_structure": "a measured one from the Crystallography Open Database"}, "notes_on_the_results": {"notes": ["The DFT code calculated U by linear response in r²SCAN, without spin and with no atom moved, and repeated that until U was self-consistent.", "U: Re1 3.19 and Re2 3.20 eV. The term between neighbours, V, is calculated here only for bonds to C, N, P, As, Sb, O, S, Se, Te, F, Cl, Br or I, and these atoms have none.", "Raising the d levels of one Re atom drives electrons out of its shell at 0.514 per eV with the potential held, and at 0.195 once the other electrons have responded. U is roughly the difference of those two rates' reciprocals.", "Occupations of the natural d orbitals, out of 1: Re1, 5.73 electrons, 0.63, 0.58 × 2, 0.54 × 2 of each spin; Re2, 5.74 electrons, 0.62, 0.59 × 2, 0.54 × 2 of each spin.", "Band gap: U gives 5.60 eV, and plain r²SCAN gives 5.66 eV.", "Within 0.3 eV of the k-mesh's band edges, the valence band is 18% Re d and 82% other orbitals, and the conduction band 32% Re d and 68% other orbitals. Here d is counted on the 2+ ions' orbitals, and the other orbitals are all the rest, such as s bands and the other cations' empty shells."]}, "run_times": {"this_calculation": ["r²SCAN+U self-consistent Hubbard parameters by DFPT with ground states and bands (36 atoms, 2×2×2 k-mesh, 2-point q-mesh): 3.2 min on 16 vCPUs (Intel Xeon)."]}}